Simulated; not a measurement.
{"formula": "Ag4AuZn2", "space_group": "Pbam", "property": "orbital make-up of the electronic states", "method": {"name": "r²SCAN, with Löwdin's projections of the states", "program": "our DFT code", "known_error": "In our tests on 61 crystals, our DFT code and VASP agreed within 0.05 eV on a centre and 1 point on a share nine times in ten, but another choice of orbitals often changes a share by 10 to 60% of itself, and typically moves a centre by 0.1 eV, or by 0.3 for an early metal's d and 0.7 for a metal's p."}, "notes": ["Our DFT code projects the states on free atoms' orbitals, made orthogonal by Löwdin's method, and our own script averages over energy, so counts and shares are approximate.", "A shell's centre is the mean energy of the middle 80% of its filled states, over all its element's atoms, and its marks are the means around their 10% and 90% points. Its count includes its share of the bonds, so a formally empty shell has one too.", "In our tests against measurement (in arXiv:1505.05245 and arXiv:2007.11150), r²SCAN put the d states of Zn and Cd 1.6 to 3.2 eV too high.", "Energies are from the Fermi level, and states are counted down to −12 eV, or −17 for Zn 3d. A shell may have gaps between its marks, so its centre is a mean and needn't be a level. Weight in a distant band can pull a mark far out, and the centre too.", "Densities of states are of both spins, and are converged to about 5%, except beside narrow peaks and in dips. Those at the Fermi level are averaged over about 0.1 eV, so beside a steep edge they take in its tail.", "These states are calculated without spin–orbit coupling, which would split Au 5d."], "caution": "Some of these results are doubtful; see the notes after them.", "values": {"filled_shells": {"Ag 4d": {"electrons_per_atom": 9.9, "centre_eV": -4.89, "lower_mark_eV": -6.2, "upper_mark_eV": -3.6}, "Au 5d": {"electrons_per_atom": 9.8, "centre_eV": -4.6, "lower_mark_eV": -6.4, "upper_mark_eV": -3.3}, "Zn 3d": {"electrons_per_atom": 10.0, "centre_eV": -7.77, "lower_mark_eV": -8.1, "upper_mark_eV": -6.8}}, "states_at_the_fermi_level_per_eV_per_atom": 0.28, "mean_states_per_eV_per_atom_in_ranges_from_the_fermi_level": {"−1.5 to 0 eV": 0.26, "−0.3 to 0 eV": 0.29, "0 to 0.3 eV": 0.28, "0 to 1.5 eV": 0.22}, "shares_at_the_fermi_level_percent": {"Ag 4d": 7, "Au 5d": 3, "Zn 3d": 1, "the rest": 89}, "states_at_the_fermi_level_per_eV_per_atom_of_its_element": {"Ag 4d": 0.037, "Au 5d": 0.055, "Zn 3d": 0.005}}, "structure": {"cell": {"a": 5.36, "b": 10.332, "c": 4.265}, "sites": [["Ag", "4g", 0.0247, 0.3586, 0], ["Ag", "4h", 0.1335, 0.8037, 0.5], ["Au", "2a", 0, 0, 0], ["Zn", "4h", 0.2219, 0.5489, 0.5]], "relaxed_in": "r²SCAN", "starting_structure": "a calculated one from the Alexandria database"}, "ground_state": {"method": "r²SCAN", "program": "our DFT code", "energy_above_hull_meV_per_atom": 71, "magnetic_order": "none"}, "notes_on_the_results": {"notes": ["Within 1.5 eV of the Fermi level the density of states, per eV and atom and averaged over about 0.1 eV, is highest (0.30) at −0.15 eV. Within 1.5 eV of the Fermi level it is lowest (0.18) at +1.05 eV.", "The rest of the states lies in shells that aren't named, such as most elements' outer s, or in no orbital, as between the atoms. At the Fermi level it is so large that the named shells are a poor description. Most metals' empty p shells aren't projected on, so their neighbours' counts and shares take in part of that weight.", "The remaining notes are on the crystal's structure and ground state.", "The crystal's relaxation moved far from the starting structure.", "The crystal's relaxation began in space group P2_1/c with 14 atoms in the primitive cell, and ended within 0.03 Å of the higher symmetry of space group Pbam."]}, "run_times": {"this_property": ["Our DFT code, r²SCAN single point with density of states (14 atoms, 224 k-points, 1,344-point k-mesh for the density of states): 55 s on 16 vCPUs (Intel Xeon)."]}}